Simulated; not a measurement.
{"formula": "ZrTi2Bi", "space_group": "Cmcm", "property": "altermagnetism and spin splitting", "method": {"name": "r²SCAN", "program": "dft", "known_error": "Its classing of a given order agreed with a second analysis for all 137 antiferromagnets in our tests, so it is as sure as the calculated order and structure."}, "notes": ["In the calculated order, spins are parallel out to 2.83 Å, and opposed in all of the Ti1–Ti2 pairs at 2.91 Å and in all of the Ti2–Ti2 pairs at 2.91 Å. An element's sites are numbered as they come in the structure. The real crystal's pattern can be another.", "The values leave out spin–orbit coupling."], "caution": "The crystal's structure or ground state is in some doubt; see the notes after the results.", "structure": {"cell": {"a": 3.985, "b": 20.875, "c": 4.02}, "sites": [["Zr", "4c", 0, 0.2007, 0.25], ["Ti", "4c", 0, 0.5511, 0.25], ["Ti", "4c", 0, 0.9495, 0.25], ["Bi", "4c", 0, 0.3453, 0.25]], "relaxed_in": "r²SCAN", "starting_structure": "a calculated one from the Alexandria database"}, "values": {"is_altermagnet": false, "largest_spin_moment_within_a_sphere_μB": 0.7}, "ground_state": {"method": "r²SCAN", "program": "dft", "energy_above_hull_meV_per_atom": 0, "magnetic_order": "antiferromagnetic"}, "notes_on_the_results": {"notes": ["It isn't an altermagnet, since a translation takes one spin's atoms to the other's, which makes the two spins' bands the same at every k-point. None of the orders that were searched is one.", "The remaining notes are on the crystal's structure and ground state.", "Only some starts reach its moments, and DFT often gives such a metal moments that the real one lacks, so this one's may not be real."]}}